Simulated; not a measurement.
{"material": "amorphous Zr₃₈La₂₉Hf₁₉Nb₁₄ oxide", "nominal_atomic_percent": {"Hf": 6.5, "La": 9.91, "Nb": 4.79, "O": 65.81, "Zr": 12.99}, "how_its_cells_were_made": "The learned potential PET-MAD-S 1.6 cooled 6 melts of about 100 atoms (starting temperature 3900 to 4400 K) at 86 to 98 K/ps, with its pressure corrected to DFT's, to 45% of their starting temperature, and then to 300 K in a few ps. VASP, in r²SCAN+rVV10 without spin, then relaxed each glass's atoms and volume at 0 K. Springs kept the hot anions from pairing. So fast a quench leaves more disorder than a real glass has, and the composition may really crystallise or unmix.", "cells": 6, "density": {"method": "The volume that VASP's r²SCAN+rVV10 gave after the learned potential's quench.", "known_error": "It was 4% from the measured density (root mean square) in 45 oxide glasses and dense films.", "g_per_cm3": 6.41}, "thermal_conductivity": {"method": "Calculated by the harmonic theory of Allen and Feldman, in r²SCAN+rVV10 without spin, by our plane-wave PAW DFT code. That relaxed each cell's atoms again at its volume, to 0.003 eV/Å, and found its force constants by perturbation theory, at 500 eV and Γ. They were interpolated to 4×4×4 wavevectors, with the long-ranged forces of the Born charges. A mode's diffusivity sums its couplings to the others by the heat flux, and we gave that sum's delta function a Gaussian's standard deviation of 1 to 1.1 meV, which is four spacings of the lower half of the modes. The modes have Bose–Einstein statistics, and the structure is frozen at every temperature. Anharmonicity, the long free paths of sound waves, any electrons' heat and a film's interfaces are left out.", "known_error": "It usually reads low, and it failed its check on films. For about 55 bulk oxide glasses at room temperature, it gave a median 0.8 of the measured value, and 0.65 to 1.1 for eight in ten. About a quarter of those were measured as diffusivities, which we multiplied by our own heat capacities. For 19 oxide and nitride films the median was 0.8 too, but that range was 0.5 to 1.6, and it predicted the changes between one laboratory's films no better than assuming none. In–Zn and In–Ga–Zn oxides read 0.45 to 0.75, and no oxide of Hf or Zr could be checked. Other temperatures are nearly unchecked, and the cold values can be much lower still, as Si₃N₄'s was at 100 K.", "numerical_tests": "In tests on three to fourteen oxide cells each, other k-points, a higher cutoff or HSE06 moved the value at 300 K by under 2%. Twice the atoms moved Al₂O₃'s by 2%, and SiO₂'s by −1 ± 8%. VASP's force constants, with our own sum, agreed within 3% in two cells.", "cautions": ["Some of these results are doubtful; see the notes after them."], "at_300_k_w_per_m_k": 0.834, "its_standard_error_over_the_cells": 0.01, "by_cell_at_300_k_w_per_m_k": {"1": 0.858, "2": 0.876, "3": 0.817, "4": 0.796, "5": 0.854, "6": 0.803}, "thermal_diffusivity_at_300_k_mm2_per_s": 0.35, "by_temperature_w_per_m_k": {"100 K": 0.418, "150 K": 0.578, "200 K": 0.695, "250 K": 0.777, "300 K": 0.834, "400 K": 0.904, "500 K": 0.943, "600 K": 0.966}, "notes_on_the_results": {"cautions": ["In cells 2 and 5, some interpolated modes away from Γ are imaginary, and are left out."]}}, "minimum_thermal_conductivity": {"method": "Cahill and Pohl's formula, for comparison, with the speeds of sound from Voigt's averages of VASP's r²SCAN+rVV10 elastic constants. For those a learned potential proposed how the ions follow a strain.", "known_error": "For about 75 oxides and nitrides, the value at 300 K was a median 1.0 times the measured one, and 0.7 to 1.6 for eight in ten. Such cells' Young's moduli average about a fifth under the measured ones, so the speeds are probably a tenth low.", "longitudinal_and_transverse_speeds_km_per_s": [5.16, 2.63], "at_300_k_w_per_m_k": 0.91, "at_high_temperature_w_per_m_k": 1.0}, "thermodynamics": {"method": "Our harmonic sums over the same r²SCAN+rVV10 modes of our DFT code, at constant volume.", "known_error": "They weren't checked against measurements. They leave out anharmonicity, expansion, the glass transition and the configurational entropy.", "heat_capacity_j_per_g_k": {"100 K": 0.158, "150 K": 0.237, "200 K": 0.297, "250 K": 0.34, "300 K": 0.371, "400 K": 0.41, "500 K": 0.432, "600 K": 0.445}, "vibrational_entropy_at_300_k_j_per_k_and_mole_of_atoms": 20.9, "zero_point_energy_mev_per_atom": 64.2}, "vibrations": {"method": "Our sums over the same harmonic r²SCAN+rVV10 modes and Allen–Feldman diffusivities of our DFT code, with the cells pooled. A participation ratio is 1 where all atoms share a mode's energy equally.", "known_error": "They weren't checked against measurements. In four cells of various glasses, VASP's wavenumbers agreed within about 5 cm⁻¹ (root mean square). So small a cell describes the lowest band poorly, and overstates a localised mode's participation ratio.", "columns": ["per cent of the modes", "their mean diffusivity in mm²/s", "per cent of the conductivity at 300 K", "their mean participation ratio at Γ", "per cent of the infrared intensity at Γ, by the Born charges of every cell"], "by_wavenumber_per_cm": {"0 to 50": [1.9, 0.847, 6.0, 0.16, 0.2], "50 to 100": [8.0, 0.499, 14.5, 0.22, 1.2], "100 to 150": [10.1, 0.406, 14.6, 0.29, 2.5], "150 to 200": [9.1, 0.365, 11.5, 0.38, 4.8], "200 to 250": [9.0, 0.314, 9.5, 0.4, 8.3], "250 to 300": [8.6, 0.284, 7.8, 0.41, 11.2], "300 to 350": [8.0, 0.296, 7.1, 0.4, 16.2], "350 to 400": [7.6, 0.316, 6.8, 0.37, 13.9], "400 to 450": [7.1, 0.315, 5.9, 0.35, 10.4], "450 to 500": [6.9, 0.287, 4.8, 0.32, 9.3], "500 to 550": [6.2, 0.282, 3.9, 0.31, 8.4], "550 to 600": [5.1, 0.295, 3.0, 0.27, 5.1], "600 to 650": [3.5, 0.275, 1.8, 0.28, 2.9], "650 to 700": [2.7, 0.301, 1.3, 0.25, 2.3], "700 to 750": [2.9, 0.244, 1.0, 0.21, 1.3], "750 to 800": [2.2, 0.134, 0.4, 0.13, 1.2], "800 to 850": [0.7, 0.051, 0.0, 0.08, 0.5], "850 to 900": [0.2, 0.025, 0.0, 0.03, 0.3], "900 to 950": [0.1, 0.03, 0.0, 0.03, 0.2]}}, "dielectric_response": {"method": "Perturbation theory in r²SCAN+rVV10 by our DFT code, on a shifted 2×2×2 mesh, with the ions' part from the harmonic modes at Γ. One soft mode can dominate that part in a cell, so these are medians over every cell.", "known_error": "These weren't themselves checked against measurements. In 356 oxide cells both constants were a median 2% above those of a method in VASP, whose static constant erred by about 25% against measured oxides. That one was 1.6 to 1.8 times too high for five of nine films with much La or Zr, and only 0.4 to 0.6 of the four highest measured constants, those of Nb₂O₅, SrTa₂O₆, LaLuO₃ and a bismuth borate.", "electronic_dielectric_constant": 4.53, "static_dielectric_constant": 25.1, "mean_born_charges_e": {"Hf": 4.98, "La": 4.32, "Nb": 5.76, "O": -2.56, "Zr": 5.09}}, "run_times": ["r²SCAN+rVV10 relaxation, perturbation theory with a field and Allen–Feldman sums in our DFT code, 6 runs (97 to 103 atoms): 502 to 704 s each on 16 vCPUs (AMD EPYC)."]}